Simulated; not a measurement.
{"formula": "Mn2O3", "space_group": "R-3", "property": "band gap", "method": {"name": "HSE06, without phonons or spin–orbit coupling", "program": "dft", "known_error": "In our tests on 44 magnetic insulators of 3d metals, HSE06 missed the measured gap, mostly an edge of absorption, by 0.7 eV on average, and was usually too wide."}, "notes": ["Whether the gap is direct is judged in the zone of the magnetic cell, which is twice as large as the crystal's primitive cell and folds its bands.", "The remaining notes are on the crystal's structure and ground state.", "A crystal with this formula and space group has been made, but this one began from another, predicted structure, and needn't have the same arrangement of atoms.", "r²SCAN+U can choose the wrong magnetic order, or give one to a crystal that really has none."], "caution": "The crystal's structure or ground state is in some doubt; see the notes after the results.", "structure": {"cell": {"a": 5.006, "c": 14.191}, "sites": [["Mn", "6c", 0, 0, 0.1372], ["Mn", "6c", 0, 0, 0.3403], ["O", "18f", 0.0136, 0.3801, 0.9244]], "relaxed_in": "r²SCAN+U (U = 1.7 eV on Mn)", "starting_structure": "a calculated one from the Open Quantum Materials Database"}, "values": {"band_gap_eV": 2.33, "gap_type": "indirect, but nearly direct", "least_direct_gap_eV": 2.34, "sizes_of_the_largest_moments_within_atomic_spheres_μB": {"Mn": 4.09}}, "measured": ["Measured on Mn2O3 (ζ, perovskite, P-1): band gap 0.45 eV (direct).", "Measured on Mn2O3 (Pbca): ordered moment 4.2 μB (for Mn, 2 K, neutron powder diffraction).", "Measured on Mn2O3 (Pbca): ordered moment 3.3 μB (for Mn, 2 K, neutron powder diffraction).", "Measured on Mn2O3 (Pbca): ordered moment 3.5 μB (for Mn, 2 K, neutron powder diffraction)."], "ground_state": {"method": "r²SCAN+U", "program": "dft", "energy_above_hull_meV_per_atom": 29, "band_gap_eV": 1.4, "magnetic_order": "antiferromagnetic"}, "notes_on_the_results": {"notes": ["The remaining notes are on the crystal's structure and ground state.", "The crystal lies 29 meV per atom above another structure of this formula, a measured one (COD 9007520) in space group Pbca."]}, "run_times": {"this_property": ["HSE06 single point (20 atoms, 32 k-points, spin-polarised): 11 s on 16 vCPUs (AMD EPYC)."]}}